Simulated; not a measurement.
{"formula": "CsRbCO3", "space_group": "C2/c", "property": "elastic stiffness", "method": {"name": "r²SCAN, from the stresses under strains of about 1% with the atoms relaxed, at 0 K", "program": "dft", "known_error": "In our tests of r²SCAN on semiconductors and insulators without moments, the bulk modulus was typically 6% from the measured one (167 crystals), and the shear modulus 4%, mostly too high (57)."}, "notes": ["The constants are the independent ones, in Voigt's notation, with x along a and y in the plane of a and b.", "The remaining notes are on the crystal's structure and ground state.", "The gap in r²SCAN is typically 20 to 30% too narrow, by our tests."], "caution": "Some of these results are doubtful; see the notes after them.", "structure": {"cell": {"a": 6.158, "b": 10.698, "c": 6.961, "beta": 94.65}, "sites": [["Cs", "4e", 0, 0.332, 0.25], ["Rb", "4a", 0, 0, 0], ["C", "4e", 0, 0.6655, 0.25], ["O", "4e", 0, 0.7864, 0.25], ["O", "8f", 0.176, 0.3949, 0.7196]], "relaxed_in": "r²SCAN", "starting_structure": "a calculated one, made by putting other elements into a structure from the Materials Project or the Crystallography Open Database and relaxing it with the learned potential PET-OMat"}, "values": {"bulk_modulus_GPa": null, "shear_modulus_GPa": null, "young_modulus_GPa": null, "poisson_ratio": null, "elastically_stable": null, "elastic_constants_GPa": {"C11": 72.4, "C12": 29.5, "C13": 19.0, "C22": 71.3, "C23": 18.1, "C33": 35.5, "C44": -0.4, "C55": 5.5, "C66": 21.3, "C15": -6.8, "C25": -3.9, "C35": 0.0, "C46": -1.5}, "density_g_per_cm3": 4.05}, "ground_state": {"method": "r²SCAN", "program": "dft", "energy_above_hull_meV_per_atom": 0, "magnetic_order": "none"}, "notes_on_the_results": {"notes": ["No moduli are given, since a strain in the proportions ε₄ = 1, ε₆ = 0.1 costs too little to tell whether the crystal is mechanically stable."]}, "run_times": {"this_property": ["r²SCAN relaxation in a fixed cell for the elastic constants, 9 runs (12 atoms, 80 k-points): from 9 s (2 steps) to 28 s (6 steps) on 16 vCPUs (Intel Xeon), summing to 2.6 min."]}}